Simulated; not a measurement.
{"formula": "Zr3Cu4", "space_group": "I4/mmm", "property": "electric field gradients and quadrupole couplings", "method": {"name": "r²SCAN", "program": "dft", "known_error": "In our tests on 74 crystals, none a known magnet or with a U, 83 quadrupole couplings lay typically 10% from the measured ones, but small ones can be far off, and in four salts with nearly degenerate d orbitals Fe's Mössbauer splittings were mostly 1.6 to 3 times too large."}, "notes": ["The gradients are for atoms at rest. Vzz is the tensor's principal value of largest size. A coupling is the size of eQVzz/h, for the isotope's tabulated quadrupole moment Q (Stone, IAEA, INDC(NDS)-0833, 2021). A site's number counts its element's sites in the structure's order.", "The gradients are those of the magnetic state, whose order, uneven filling of the orbitals or slight distortion can give a site a gradient or an asymmetry that the structure's symmetry forbids. Where it makes a site's atoms differ, the largest is given. An NQR line leaves out the hyperfine field of that order, which would split it."], "caution": "Some of these results are doubtful; see the notes after them.", "values": {"sites": {"Zr1": {"Vzz_1e21_V_per_m2": 3.09, "asymmetry": 0.0, "isotope": "91Zr", "quadrupole_coupling_size_MHz": 13.1, "highest_NQR_line_MHz": 3.94}, "Zr2": {"Vzz_1e21_V_per_m2": 4.8, "asymmetry": 0.0, "isotope": "91Zr", "quadrupole_coupling_size_MHz": 20.4, "highest_NQR_line_MHz": 6.13}, "Cu1": {"Vzz_1e21_V_per_m2": 0.37, "asymmetry": 0.0, "Vzz_axis": "along c (towards a neighbouring Zr)", "isotope": "63Cu", "quadrupole_coupling_size_MHz": 1.95, "highest_NQR_line_MHz": 0.974}, "Cu2": {"Vzz_1e21_V_per_m2": 1.98, "asymmetry": 0.0, "Vzz_axis": "along c (towards a neighbouring Zr)", "isotope": "63Cu", "quadrupole_coupling_size_MHz": 10.6, "highest_NQR_line_MHz": 5.28}}}, "structure": {"cell": {"a": 3.298, "c": 21.187}, "sites": [["Zr", "2a", 0, 0, 0], ["Zr", "4e", 0, 0, 0.298], ["Cu", "4e", 0, 0, 0.1284], ["Cu", "4e", 0, 0, 0.4287]], "relaxed_in": "r²SCAN", "starting_structure": "a calculated one from the Alexandria database"}, "ground_state": {"method": "r²SCAN", "program": "dft", "energy_above_hull_meV_per_atom": 54, "magnetic_order": "ferromagnetic", "kind_of_order_is_decided_in_this_method": false}, "notes_on_the_results": {"notes": ["By Löwdin's projections, Cu1's d orbitals hold 9.69 electrons, and dxy + dx²−y² − (dxz + dyz)/2 − dz² is +0.04, with z along the axis of Vzz; Cu2's d orbitals hold 9.69 electrons, and dxy + dx²−y² − (dxz + dyz)/2 − dz² is +0.03, with z along the axis of Vzz. These counts move charge from anions to cations, so they compare only between sites with like neighbours, and to about 0.03 electron. A positive imbalance makes Vzz more positive, but uneven p orbitals, which aren't counted, often outweigh it.", "At Zr1 and Zr2, a coarser mesh of k-points may change the gradient by up to a quarter, or by 0.04 × 10²¹ V/m² where it is small.", "The remaining notes are on the crystal's structure and ground state.", "The magnetic order is undecided, since the lowest states are too close to rank with confidence. DFT often gives a metal weak moments that the real one lacks, so this one's may not be real."]}, "run_times": {"this_property": ["r²SCAN single point with electric field gradients, 2 runs (7 atoms, spin-polarised): 33 s (1,600 k-points) and 59 s (3,888 k-points) on 16 vCPUs (AMD EPYC).", "r²SCAN single point (7 atoms, 1,024 k-points, spin-polarised): 94 s on 4 vCPUs (AMD EPYC).", "Together these used 31 vCPU-minutes."]}}